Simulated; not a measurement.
{"formula": "FeIrPd", "space_group": "P4/nmm", "property": "plasma frequency and Fermi velocity", "method": {"name": "r²SCAN", "program": "The DFT code and BoltzTraP2 26.3.1", "known_error": "In our tests on 28 metals, its plasma frequencies missed the measured ones by 13% in the median and were mostly too high, most of all in the magnets Fe and FeSn, at 1.7 and 2.6 times the measured."}, "notes": ["BoltzTraP2 interpolated the bands from 1421 irreducible k-points. The sums over the Fermi surface are at 300 K, without spin–orbit coupling, averaged over magnetic domains. The plasma frequency is Drude's, unscreened. All electrons are taken to have one mean free path λ, which isn't calculated. Correlations that make electrons heavier are left out.", "These are the figures of the magnetic order that is given, and can change much with that order.", "The remaining notes are on the crystal's structure and ground state.", "r²SCAN puts the magnetic metals Cr, Fe and Co too low in energy beside many of their compounds, so one that has been made can seem unstable, most of all where that element is among its competing phases.", "r²SCAN can give a metal moments that are too large, or that the real one lacks, and can choose the wrong order."], "caution": "The crystal's structure or ground state is in some doubt; see the notes after the results.", "values": {"plasma_frequency_eV": 3.63, "rms_fermi_velocity_1e5_m_per_s": 2.99, "resistivity_times_mean_free_path_1e-16_ohm_m2": 12.5, "lowest_plasma_frequency_eV": 2.44, "highest_plasma_frequency_eV": 4.1, "resistivity_times_mean_free_path_along_best_axis_1e-16_ohm_m2": 10.4, "resistivity_times_mean_free_path_along_worst_axis_1e-16_ohm_m2": 21.1}, "structure": {"origin_choice": 2, "cell": {"a": 2.757, "c": 10.949}, "sites": [["Fe", "2c", 0.25, 0.25, 0.2444], ["Ir", "2c", 0.25, 0.25, 0.9115], ["Pd", "2c", 0.25, 0.25, 0.5934]], "relaxed_in": "r²SCAN", "starting_structure": "a calculated one from the Alexandria database"}, "ground_state": {"method": "r²SCAN", "program": "dft", "energy_above_hull_meV_per_atom": 61, "magnetic_order": "antiferromagnetic"}, "notes_on_the_results": {"notes": ["The plasma frequency is 4.10 eV in the ab plane and 2.44 along c, with a root mean square of 3.63. On their own k-mesh, these sums have 0.78 states per eV and atom at the Fermi level.", "The resistivity times λ is 10.4 × 10⁻¹⁶ Ω m² in the ab plane and 21.1 along c, with a harmonic mean of 12.5.", "The remaining notes are on the crystal's structure and ground state.", "Against the structure on which the magnetic orders were first compared, the lowest one's relaxation strains the crystal by up to 2.4% and shifts atoms by up to 0.05 Å."]}, "run_times": {"this_property": ["r²SCAN single point with band energies, 11 runs (12 atoms, 486 k-points, spin-polarised): from 21 s (bands at 90 k-points) to 60 s (bands at 320 k-points) on 16 vCPUs (AMD EPYC), summing to 7.6 min.", "BoltzTraP2, band interpolation and Boltzmann transport, 4 runs (12 atoms, 22 bands): from 4 s (90 irreducible k-points) to 14 s (1,421 irreducible k-points) on 4 vCPUs (AMD EPYC), summing to 30 s.", "Together these used 2.1 vCPU-hours."]}}